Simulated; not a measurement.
{"formula": "CaLaIrGe2", "space_group": "C2/m", "property": "optical response and colour of a metal", "method": {"name": "r²SCAN", "program": "dft", "known_error": "In our tests on 21 metals, its reflectance near 633 nm missed the measured one by 4 percentage points in the median, but by 19 to 28 in copper, TiN and AuAl₂, and in an earlier test by 38 in VN."}, "notes": ["The spectrum is that of independent particles, without local fields or spin–orbit coupling. The free electrons' damping isn't calculated, but taken as 0.1 eV. The transitions between bands are smeared by 0.1 eV, and their lifetimes, which would smooth peaks and dips, are left out.", "A reflectance is a flat surface's at normal incidence, and the colour is that of its mirror reflection in daylight. They and ε are means over polarisations. The film is free-standing and has that mean ε, and the sunlight is AM1.5G. The sphere is far smaller than the wavelength, and a value for a range is a mean over photon energy. The dip is the lowest clear local minimum from 390 to 750 nm, and its place is only rough.", "r²SCAN misplaces the f levels of La, so the transitions from or to them are unreliable.", "The lowest plasmon is taken as the first energy at which ε₁ rises through zero with an ε₂ under 2, or under 5 if that zero is sharp. The strongest peak of energy loss can lie far higher. Over 8 eV ε₁ often grazes zero, so the plasmon can be many eV wide, and another zero could have counted. Its energy hasn't been tested against measurement."], "values": {"unscreened_plasma_energy_of_free_electrons_eV": 2.53, "least_unscreened_plasma_energy_over_polarisations_eV": 1.36, "polarisation_of_plasmon_and_onset": "in the direction in which the crystal conducts best", "lowest_plasmon_eV": 14.06, "interband_onset_eV": null, "reflectance_percent": {"450 nm": 44, "550 nm": 41, "633 nm": 44, "650 nm": 45}, "permittivity_at_633_nm": {"ε1": 2.4, "ε2": 13}, "dip_in_reflectance": {"wavelength_nm": 570, "reflectance_percent": 40}, "interband_ε2": {"0.5 eV": 47, "0.75 eV": 31, "1 eV": 22, "1.25 eV": 19, "1.5 eV": 17, "2 eV": 12, "3 eV": 10, "5 eV": 8.6}, "colour_CIELAB": {"L*": 71, "a*": 1, "b*": -2, "C*": 2}, "sunlight_absorbed_by_an_opaque_piece_percent": 51, "daylight_through_a_10_nm_film_percent": 35, "width_of_hyperbolic_range_eV": 0.0, "absorption_of_a_small_sphere_in_water_um2_per_um3": {"400 to 700 nm": 18, "700 to 1350 nm": 7.1}, "mean_interband_ε2_from_800_to_2500_nm": 25}, "structure": {"cell": {"a": 11.037, "b": 4.313, "c": 11.003, "beta": 116.34}, "sites": [["Ca", "4i", 0.097, 0, 0.4002], ["La", "4i", 0.2913, 0, 0.8496], ["Ir", "4i", 0.4337, 0, 0.184], ["Ge", "4i", 0.0353, 0, 0.9077], ["Ge", "4i", 0.3879, 0, 0.3865]], "relaxed_in": "r²SCAN", "starting_structure": "a calculated one from the Open Quantum Materials Database"}, "ground_state": {"method": "r²SCAN", "program": "dft", "energy_above_hull_meV_per_atom": 37, "magnetic_order": "none"}, "notes_on_the_results": {"notes": ["The free electrons' plasma energy is 2.53 eV (3.5 along b, 2.2 along c and 1.4 perpendicular to the bc plane). The plasmon is given for light polarised in the direction in which the crystal conducts best. That polarisation's ε₁ first rises through zero at 1.78 eV, but with an ε₂ of 12 that is too damped to count as a plasmon. The lowest zero that is sharp, or has little loss, is the plasmon at 14.06 eV.", "For light polarised in the direction in which the crystal conducts best, the ε₂ of the transitions between bands is already over 1 at 0.3 eV, the lowest energy that is looked at, so no onset is given. A clear window, in which it stays under 1 just above the plasmon, is looked for only where the plasmon lies under 5 eV.", "At 633 nm, by axis, ε is −0.15 + 13i along c, 0.66 + 12i along b and 6.6 + 14i perpendicular to the bc plane. Depending on the polarisation, the reflectance runs from 43 to 45%, a contrast of 2 points.", "The absorption of a small sphere of it in water has no strong, clear peak between 0.5 and 5 eV, but rises to 54 μm² per μm³ by 5 eV. The sphere's plasmon needs ε₁ near −3.5 and a small ε₂.", "From 0.3 eV, the lowest energy that is looked at, to 1.96 eV, ε₁ is negative for one polarisation and positive for another, and that is the widest of several such stretches. But to count as hyperbolic it has to be larger in size than ε₂ in both, and no such range is 0.05 eV wide. Within that stretch it comes nearest at 0.72 eV, where ε is −20 + 28i along b and 15 + 23i nearly perpendicular to the bc plane."]}, "run_times": {"this_property": ["r²SCAN single point with independent-particle optics (10 atoms, 288 k-points, 144-point k-mesh for the optics, 177 bands, k·p interpolation between the k-points): 54 s on 16 vCPUs (AMD EPYC)."]}}